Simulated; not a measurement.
{"formula": "SrGaTaO5", "space_group": "C2/c", "property": "point defect", "of": {"defect": "O vacancy", "site": ["O", "8f", 0.2003, 0.4402, 0.9129]}, "method": {"name": "DD-RSH-CAM supercell at one k-point, with the atoms held where r²SCAN left them after a search in PBEsol, and corrected for its size", "program": "VASP 6.6.1, with our DFT code for the band gap and the permittivities, and pydefect 0.10.1 for the correction", "known_error": "Seven anion vacancies' levels were 0.2 eV from measured ones on average."}, "notes": ["The remaining notes are on the crystal's structure and ground state.", "In a wide-gap oxide of Ti, V, Nb, Ta, Mo or W, the gap in r²SCAN is typically 0 to 15% below the measured edge of absorption, by our tests."], "caution": "Some of these results are doubtful; see the notes after them.", "values": {"host_band_gap_eV": 6.81, "stable_charges": [2, 0], "further_charges_may_be_stable": true, "transition_levels": [{"charges": "+2/0", "above_valence_band_eV": 4.55, "below_conduction_band_eV": 2.26}]}, "structure": {"cell": {"a": 6.912, "b": 9.239, "c": 7.482, "beta": 113.98}, "sites": [["Sr", "4e", 0, 0.3301, 0.25], ["Ga", "4e", 0, 0.6864, 0.25], ["Ta", "4a", 0, 0, 0], ["O", "4e", 0, 0.062, 0.25], ["O", "8f", 0.0961, 0.2008, 0.5999], ["O", "8f", 0.2003, 0.4402, 0.9129]], "relaxed_in": "r²SCAN", "starting_structure": "a calculated one from the Alexandria database"}, "ground_state": {"method": "r²SCAN", "program": "our DFT code", "energy_above_hull_meV_per_atom": 0, "magnetic_order": "none"}, "notes_on_the_results": {"notes": ["Charges from +2 to 0 were calculated, in a supercell of 80 atoms whose images lie 10.5 Å apart. There, at one mean-value k-point, away from Γ, VASP relaxed ten defect structures with PBEsol, and then, with r²SCAN, the best at each charge that the defect held. A relaxation stops, often at its first step in the second functional, once it is predicted to gain under 4 meV more in the first or 8 meV in the second, and that gain is counted. One that runs out of steps may have up to 50 meV left. The size correction (after Kumagai and Oba) uses a static permittivity of 13 to 38 by axis. Of three sites it is on the one that is lowest at a charge of +2, by 0.32 and 0.68 eV in PBEsol. Its other charges were started only there, and on another site its levels may differ.", "VASP then ran DD-RSH-CAM on three of the defect's structures and on the perfect cell, with the atoms held. Those are the states that were stable in r²SCAN or might become so, and the hybrid hasn't tested any other charge. The valence-band top is the perfect cell's highest level, moved by r²SCAN's step from its k-point to the true top, and the gap of 6.8 eV is DD-RSH-CAM's by our DFT code. These values leave out spin–orbit coupling, which narrows the ground state's gap by 0.05 eV. DD-RSH-CAM's share of exact exchange falls from 100% at short range to 26% at long range, which is the inverse of the crystal's electronic permittivity, and is half way between at 0.3 Å. Where a band edge is made of d levels whose shell isn't full, DD-RSH-CAM's gap can be far too wide: by 1 to 3 eV in the monoxides from MnO to NiO (Liu et al., 2020, J. Phys.: Condens. Matter 32, 015502). In our tests it is 0.7 eV too wide in TiO₂, whose shell is empty, and in LiCoO₂, whose cobalt has no moment, it is 6.5 eV where HSE06 gives 4.2.", "As the Fermi level rises through the gap, the defect's charge goes from +2 to 0. (+2/0) lies 4.55 eV above the valence-band top and 2.26 eV below the conduction-band bottom. It takes more than one electron at once (negative U), and there the charge +1 lies 0.36 eV higher. No negative state was found to be stable in the gap.", "Counting from the valence-band top, the study from r²SCAN's energies, in HSE06's gap of 5.2 eV, has (+2/0) at 3.30 eV. That puts (+2/0) 1.92 eV below HSE06's conduction-band bottom.", "At a charge of +2, its nearest Ga (at first 1.84 Å away) moves about 0.95 Å outwards, and its nearest Ta (at first 1.98 Å away) moves about 0.4 Å outwards. At a charge of 0, its nearest Ga (at first 1.84 Å away) moves about 0.4 Å inwards, and its nearest Ta (at first 1.98 Å away) moves about 0.1 Å outwards.", "No run was made at a negative charge, since the search stops where PBEsol shows no level of the defect's own for more electrons, so such a state isn't ruled out."]}, "run_times": {"this_property": ["Our DFT code, r²SCAN DFPT permittivity and Born charges with their ground state (16 atoms, 45 k-points, further k-points of its own for the field's response): 22 s on 16 vCPUs (AMD EPYC).", "Our DFT code, RPA@r²SCAN dielectric matrix at one q-point with its ground state (16 atoms, 3 k-points, 911 empty bands, 150 eV screening cutoff): 25 s on 16 vCPUs (Intel Xeon).", "Our DFT code, DD-RSH-CAM single point (16 atoms, 24 k-points): 45 s on 16 vCPUs (Intel Xeon).", "Our DFT code, DD-RSH-CAM's screened stand-in single point with band energies (16 atoms, 24 k-points, bands at 1 k-point): 60 s on 16 vCPUs (Intel Xeon).", "Our DFT code, r²SCAN single point (16 atoms, 45 k-points): 3 s on 4 vCPUs (AMD EPYC 9R05).", "Our DFT code, HSE06 single point with band energies (16 atoms, 24 k-points, bands at 1 k-point): 41 s on 16 vCPUs (AMD EPYC).", "Our DFT code, r²SCAN single point with band energies (16 atoms, 100 k-points, bands at 4 k-points): 12 s on 4 vCPUs (Intel Xeon 6975P-C).", "Our DFT code, r²SCAN DFPT Γ-point phonons, permittivity and Born charges with their ground state (16 atoms, 45 k-points, further k-points of its own for the field's response): 27 s on 16 vCPUs (AMD EPYC).", "pydefect, finite-size charge corrections, 10 runs: 2 to 4 s each on 4 vCPUs, summing to 27 s.", "Its runs, timed or not, include those on the perfect crystal, and the semilocal search for the defect's structures."]}}